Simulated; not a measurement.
{"formula": "Sr3CaAs2N", "space_group": "Immm", "property": "relaxed structure and formation energy", "method": {"name": "r²SCAN+rVV10", "program": "dft"}, "notes": ["A learned potential took the relaxation's first steps, and DFT finished it. No distortion of lower symmetry was looked for, except any that an order of spins or orbitals brings, so the crystal may be unstable against one.", "The hull is built from a list of measured and predicted phases of these elements, in the same method. Most of those were relaxed by a learned potential and then loosely by DFT, which in a few left the potential's cell as it was.", "The states at the Fermi level are averaged over about 0.1 eV.", "A label such as Sr1 counts that element's sites, in the structure's order.", "The formation energy is relative to fcc Sr (ferromagnetic in r²SCAN+rVV10, unlike the real metal; the moments lower that metal by about 8 meV per Sr atom), fcc Ca, grey As and N₂ molecules.", "Our list of phases has no other structure of this formula, so none was compared."], "caution": "Some of these results are doubtful; see the notes after them.", "values": {"formation_energy_eV_per_atom": -1.205, "energy_above_hull_meV_per_atom": 52, "cohesive_energy_eV_per_atom": 3.91, "band_gap_eV": 0.0, "states_at_fermi_level_per_eV_per_atom": 0.39, "unenhanced_sommerfeld_coefficient_mJ_per_K2_per_mol_of_atoms": 0.92, "density_g_per_cm3": 4.2, "volume_Å3_per_atom": 26.35, "magnetic_order": "antiferromagnetic", "kind_of_order_is_decided_in_this_method": false, "net_moment_μB_per_formula_unit": 0.0, "dimensions_of_bonding": 3, "is_polar": false, "nearest_neighbours_Å": {"Ca–N": 2.37, "Sr–N": 2.41, "Sr–As": 3.16}, "neighbours": {"Sr1": "2 N at 2.41 Å (180° apart) and 4 As at 3.22 Å [SrN₂As₄ octahedron, angles 85 to 95°]", "Sr2": "1 N at 2.73 Å and 5 As (1 at 3.16 and 4 at 3.43 Å) [SrNAs₅ octahedron, angles 81 to 99°]", "Ca": "2 N at 2.37 Å (180° apart) and 4 As at 3.25 Å [CaN₂As₄ octahedron, angles 84 to 96°]", "As": "7 Sr (1 at 3.16, 2 at 3.22 and 4 at 3.43 Å) and 2 Ca at 3.25 Å", "N": "2 Ca at 2.37 Å and 4 Sr (2 at 2.41 and 2 at 2.73 Å)"}, "shortest_distances_of_other_pairs_Å": {"Sr–Ca": 3.38, "Sr–Sr": 3.64}, "lowest_mixture_of_other_formulas": [{"formula": "Sr3As2", "space_group": "Pnma", "share_of_atoms": 0.536, "formation_energy_eV_per_atom": -1.357, "structure_is_by_analogy": true}, {"formula": "Ca3AsN", "space_group": "Pnma", "share_of_atoms": 0.238, "formation_energy_eV_per_atom": -1.329, "structure_is_from": "the Materials Project"}, {"formula": "Sr3AsN", "space_group": "Pnma", "share_of_atoms": 0.119, "formation_energy_eV_per_atom": -1.138, "structure_is_by_analogy": true}, {"formula": "SrN2", "space_group": "I4/mmm", "share_of_atoms": 0.107, "formation_energy_eV_per_atom": -0.73, "structure_is_from": "the Materials Project"}], "energy_above_that_mixture_meV_per_atom": 52}, "structure": {"cell": {"a": 4.743, "b": 4.82, "c": 16.135}, "sites": [["Sr", "2a", 0, 0, 0], ["Sr", "4j", 0.5, 0, 0.3307], ["Ca", "2c", 0.5, 0.5, 0], ["As", "4j", 0.5, 0, 0.1348], ["N", "2d", 0.5, 0, 0.5]], "relaxed_in": "r²SCAN+rVV10", "before_relaxation": {"source": "a calculated one from the Alexandria database", "space_group": "Immm", "cell": {"a": 4.773, "b": 4.9, "c": 16.271}, "sites": [["Sr", "2a", 0, 0, 0], ["Sr", "4j", 0.5, 0, 0.3312], ["Ca", "2c", 0.5, 0.5, 0], ["As", "4j", 0.5, 0, 0.1351], ["N", "2d", 0.5, 0, 0.5]]}}, "notes_on_the_results": {"notes": ["Through its 4 As and 2 N, Sr1 shares faces with 4 Sr and 4 Ca, edges with 2 Sr, and corners with 14 Sr (Sr–N/As–Sr 128 to 180°). Through its 5 As and 1 N, Sr2 shares faces with 2 Sr and 2 Ca, edges with 8 Sr, and corners with 11 Sr (Sr–N/As–Sr 128 to 180°) and 6 Ca. Through its 4 As and 2 N, Ca shares faces with 8 Sr, edges with 2 Ca, and corners with 12 Sr and 2 Ca (Ca–N–Ca 180°).", "The magnetic order is undecided, since the lowest states are too close to rank with confidence. Only some starts reach its moments, and DFT often gives such a metal moments that the real one lacks, so this one's may not be real."], "on_the_method": {"known_error": "On compounds with a large volume per atom in our tests, it missed measured formation enthalpies by 0.06 eV per atom and volumes by 1.7% on average. Its competing phases and elements may have used any of our builds. Put on one zero, their energies agreed within 0.13 meV per atom in nine of ten, but about one magnetic run in fifty ended in another state."}}, "run_times": {"relaxation_and_ground_state": ["The learned potential PET-MAD, first guess at the structure, which DFT may not use (7 atoms): 13 s on 4 vCPUs (AMD EPYC).", "r²SCAN+rVV10 single point, 8 runs (7 atoms): from 7 s (240 k-points, light settings) to 21 s (480 k-points) on 4 vCPUs (AMD EPYC), summing to 88 s.", "r²SCAN+rVV10 single point, 6 runs (spin-polarised): from 11 s (14 atoms, 96 k-points, light settings) to 27 s (14 atoms, 240 k-points) on 16 vCPUs (AMD EPYC), summing to 92 s.", "r²SCAN+rVV10 relaxation (7 atoms, 240 k-points, 5 steps): 12 s on 16 vCPUs (AMD EPYC).", "r²SCAN+rVV10 single point, 2 runs (spin-polarised): 83 s (7 atoms, 480 k-points) and 3.5 min (14 atoms, 270 k-points) on 16 vCPUs (AMD EPYC).", "r²SCAN+rVV10 relaxation (14 atoms, 270 k-points, spin-polarised, 4 steps): 6.6 min on 32 vCPUs (AMD EPYC).", "r²SCAN+rVV10 single point with band energies (14 atoms, 270 k-points, bands at 140 k-points, spin-polarised): 30 s on 16 vCPUs (AMD EPYC).", "Together these used 5.5 vCPU-hours."]}}